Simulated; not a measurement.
{"formula": "C10H4I2", "space_group": "P2_1/c", "property": "spin–orbit splittings at the band edges", "method": {"name": "r²SCAN with spin–orbit coupling", "program": "dft", "known_error": "In our tests on 11 semiconductors with no atom heavier than tellurium, r²SCAN's split-off energies were typically 5% under the measured ones (in Carrier and Wei, arXiv:cond-mat/0403409), while its gaps are usually too narrow, and its spin splittings have had only one test against measurement (Sakano et al., arXiv:1205.3005)."}, "notes": ["The bands, and so the gap, were made self-consistent with spin–orbit coupling, with no atom moved.", "The crystal has an inversion, which with time reversal keeps every level twofold, so no band's spins are split.", "The remaining notes are on the crystal's structure and ground state.", "In a crystal of molecules, the gap in r²SCAN+rVV10 was typically 35 to 45% narrower than by G₀W₀ in our tests."], "values": {"r²SCAN_gap_without_the_coupling_eV": 2.78, "r²SCAN_gap_with_the_coupling_eV": 2.73, "valence_top_at": "Γ", "conduction_bottom_at": "Γ", "valence_spin_splitting_meV": 0, "valence_spin_splitting_coefficient_α_eV_Å": 0, "conduction_spin_splitting_meV": 0, "conduction_spin_splitting_coefficient_α_eV_Å": 0}, "structure": {"cell": {"a": 4.124, "b": 16.77, "c": 7.827, "beta": 116.46}, "sites": [["C", "4e", 0.0067, 0.049, 0.1467], ["C", "4e", 0.0099, 0.0993, 0.2928], ["C", "4e", 0.0073, 0.1438, 0.4148], ["C", "4e", 0.239, 0.5639, 0.5444], ["C", "4e", 0.2458, 0.5157, 0.6891], ["H", "4e", 0.4279, 0.613, 0.5773], ["H", "4e", 0.4386, 0.5276, 0.8357], ["I", "4e", 0.0086, 0.2216, 0.606]], "relaxed_in": "r²SCAN+rVV10", "starting_structure": "a measured one from the Crystallography Open Database"}, "ground_state": {"method": "r²SCAN+rVV10", "program": "dft", "energy_above_hull_meV_per_atom": 493, "magnetic_order": "none"}, "notes_on_the_results": {"notes": ["Without the coupling, neither edge is a threefold level that lies clear of the other bands, so no split-off energy is given."]}, "run_times": {"this_property": ["r²SCAN single point (32 atoms, 24 k-points): 24 s on 4 vCPUs (Intel Xeon).", "r²SCAN single point (32 atoms, 96 k-points): 8 s on 16 vCPUs (AMD EPYC).", "r²SCAN single point with band energies, 3 runs (32 atoms, 24 k-points): from 5 s (bands at 20 k-points) to 9 s (bands at 63 k-points) on 16 vCPUs (AMD EPYC), summing to 20 s.", "r²SCAN+SOC single point with band energies (32 atoms, 24 k-points, with a search for the band edges over many further k-points): 42 s on 16 vCPUs (Intel Xeon).", "Together these used 20 vCPU-minutes."]}}